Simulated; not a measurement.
{"formula": "ScNiRhAu", "space_group": "Pmmm", "property": "plasma frequency and Fermi velocity", "method": {"name": "r²SCAN", "program": "Our DFT code and BoltzTraP2 26.3.1", "known_error": "In our tests on 28 metals, its plasma frequencies missed the measured ones by 13% in the median and were mostly too high, most of all in the magnets Fe and FeSn, at 1.7 and 2.6 times the measured."}, "notes": ["BoltzTraP2 interpolated the bands from 510 irreducible k-points. The sums over the Fermi surface are at 300 K, without spin–orbit coupling. The plasma frequency is Drude's, unscreened. All electrons are taken to have one mean free path λ, which isn't calculated. Correlations that make electrons heavier are left out.", "These are the figures of the magnetic order that is given, and can change much with that order.", "The remaining notes are on the crystal's structure and ground state.", "r²SCAN can give a metal moments that are too large, or that the real one lacks, and can choose the wrong order."], "structure": {"cell": {"a": 3.779, "b": 3.829, "c": 4.12}, "sites": [["Sc", "1a", 0, 0, 0], ["Ni", "1d", 0.5, 0, 0.5], ["Rh", "1f", 0.5, 0.5, 0], ["Au", "1g", 0, 0.5, 0.5]], "relaxed_in": "r²SCAN", "starting_structure": "a calculated one from the Alexandria database"}, "values": {"plasma_frequency_eV": 3.98, "rms_fermi_velocity_1e5_m_per_s": 3.43, "resistivity_times_mean_free_path_1e-16_ohm_m2": 12.6, "lowest_plasma_frequency_eV": 3.77, "highest_plasma_frequency_eV": 4.17, "resistivity_times_mean_free_path_along_best_axis_1e-16_ohm_m2": 11.4, "resistivity_times_mean_free_path_along_worst_axis_1e-16_ohm_m2": 13.4, "spin_polarisation_of_current_percent": -10}, "ground_state": {"method": "r²SCAN", "program": "our DFT code", "energy_above_hull_meV_per_atom": 23, "magnetic_order": "ferromagnetic"}, "repeats": [{"of": "a sum over the Fermi surface", "report": ["Fermi surface at 300 K, on the structure that our DFT code relaxed, by BoltzTraP2 on VASP's bands in r²SCAN without spin–orbit coupling.", "The plasma frequency is 4.15 eV along c, 3.98 along a and 3.77 along b, with a root mean square of 3.97. The root-mean-square velocity is 3.44 × 10⁵ m/s.", "With one mean free path for all electrons, the resistivity times that path is 11.6 × 10⁻¹⁶ Ω m² along c, 13.4 along a and 13.5 along b, with a harmonic mean of 12.8.", "The mean plasma frequency is 2.67 eV for the majority spin and 2.94 eV for the minority spin, which add in squares. In this sum the two have 0.12 and 0.64 states per eV and atom, with root-mean-square velocities of 5.77 and 2.78 × 10⁵ m/s. With one relaxation time, the current's spin polarisation is 9%, in favour of the minority spin.", "Each run chooses its own uniform k-mesh, which here has 3,168 points, so part of any difference from another run may be the mesh's."], "run_times": {"this_calculation": ["BoltzTraP2, band interpolation and Boltzmann transport, 2 runs (4 atoms, 9 bands): 14 s (219 irreducible k-points) and 16 s (510 irreducible k-points) on 4 vCPUs (AMD EPYC)."]}}], "notes_on_the_results": {"notes": ["The plasma frequency is 4.17 eV along c, 3.98 along a and 3.77 along b, with a root mean square of 3.98.", "The resistivity times λ is 11.4 × 10⁻¹⁶ Ω m² along c, 13.3 along a and 13.4 along b, with a harmonic mean of 12.6.", "The mean plasma frequency is 2.67 eV for the majority spin and 2.94 eV for the minority spin, which add in squares. In these sums the two spins have 0.13 and 0.64 states per eV and atom, with root-mean-square velocities of 5.63 and 2.78 × 10⁵ m/s. With one relaxation time, the current's spin polarisation is 10%, in favour of the minority spin."]}, "run_times": {"this_property": ["Our DFT code, r²SCAN single point with band energies, 3 runs (4 atoms, 4,050 k-points, spin-polarised): from 17 s (bands at 219 k-points) to 21 s (bands at 320 k-points) on 16 vCPUs (AMD EPYC), summing to 57 s.", "BoltzTraP2, band interpolation and Boltzmann transport, 2 runs (4 atoms, 9 bands): 11 s (219 irreducible k-points) and 12 s (510 irreducible k-points) on 4 vCPUs (AMD EPYC).", "Together these used 17 vCPU-minutes."]}}